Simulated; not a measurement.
{"formula": "TaNiP", "space_group": "Pnma", "property": "phonon spectrum", "method": {"name": "harmonic phonons by finite displacements in r²SCAN", "program": "The DFT code for the forces and phonopy 4.13 for the interpolation, with our own scripts for the force constants and sums", "known_error": "In our tests on crystals that r²SCAN makes metals without moments, the entropy at 298 K was typically 2% from the measured one and at worst 13% too low (13 crystals), the highest optical frequency at Γ, without any longitudinal shift, typically 4% and at worst 14% (14), and the zone's boundary wasn't tested."}, "notes": ["The force constants are from frozen waves at 9 distinct wavevectors, on a superlattice that is at least 14 Å across.", "The electrons are smeared by 0.15 eV, which weakens any anomaly that comes from the Fermi surface.", "The sums over the modes are given whether or not the crystal survives to each temperature, and leave out anharmonicity, thermal expansion and the electrons' part.", "The k-points can move a metal's low modes far: in our tests a denser mesh raised one by half in one metal, and made a large imaginary one real in another.", "An instability that the Fermi surface causes between the calculated wavevectors could be missed, as could a weak one to a uniform strain.", "The Debye temperature is that of a Debye spectrum with the same mean frequency, and can lie far from the usual one, which rests on the sound waves.", "The dispersion's lines are in the reciprocal axes of the conventional cell, and run from Γ up to the wave that doubles the primitive cell. A point with * is interpolated, which is least sure for the lowest branches, and can make a real mode imaginary.", "Wavevectors q are in the reciprocal axes of the conventional cell.", "The values leave out spin–orbit coupling."], "caution": "Some of these results are doubtful; see the notes after them.", "structure": {"cell": {"a": 6.085, "b": 3.559, "c": 7.059}, "sites": [["Ta", "4c", 0.021, 0.25, 0.1656], ["Ni", "4c", 0.1512, 0.25, 0.5698], ["P", "4c", 0.2841, 0.25, 0.8777]], "relaxed_in": "r²SCAN", "starting_structure": "a calculated one from the Materials Project"}, "values": {"has_imaginary_modes": false, "highest_frequency_cm-1": 419, "optical_frequencies_at_gamma_cm-1": [100, 106, 108, 128, 134, 136, 145, 146, 148, 163, 164, 172, 177, 187, 188, 189, 201, 203, 211, 215, 220, 322, 343, 347, 350, 358, 364, 366, 370, 370, 380, 408, 419], "frequencies_at_zone_boundary_cm-1": {"q = (0, 0, 1/2)": [66, 66, 71, 71, 111, 111, 129, 129, 141, 141, 142, 142, 165, 165, 176, 176, 176, 176, 188, 188, 207, 207, 222, 222, 338, 338, 349, 349, 366, 366, 371, 371, 374, 374, 411, 411], "q = (1/2, 0, 0)": [75, 75, 86, 86, 117, 117, 118, 118, 134, 134, 139, 139, 159, 159, 176, 176, 182, 182, 190, 190, 215, 215, 219, 219, 335, 335, 343, 343, 359, 359, 374, 374, 384, 384, 410, 410], "q = (1/2, 0, 1/2)": [86, 86, 94, 94, 107, 107, 112, 112, 134, 134, 149, 149, 162, 162, 181, 181, 183, 183, 184, 184, 213, 213, 214, 214, 334, 334, 345, 345, 362, 362, 374, 374, 387, 387, 407, 407], "q = (1/2, 1/2, 0)": [89, 89, 89, 89, 125, 125, 125, 125, 143, 143, 143, 143, 162, 162, 162, 162, 205, 205, 205, 205, 217, 217, 217, 217, 337, 337, 337, 337, 386, 386, 386, 386, 406, 406, 406, 406], "q = (1/2, 1/2, 1/2)": [97, 97, 97, 97, 120, 120, 120, 120, 142, 142, 142, 142, 165, 165, 165, 165, 206, 206, 206, 206, 214, 214, 214, 214, 338, 338, 338, 338, 386, 386, 386, 386, 407, 407, 407, 407], "q = (0, 1/2, 1/2)": [102, 102, 113, 113, 125, 125, 133, 133, 134, 134, 139, 139, 164, 164, 165, 165, 199, 199, 203, 203, 212, 212, 215, 215, 335, 335, 344, 344, 373, 373, 395, 395, 395, 395, 416, 416], "q = (0, 1/2, 0)": [102, 102, 111, 111, 122, 122, 123, 123, 128, 128, 139, 139, 157, 157, 169, 169, 196, 196, 204, 204, 216, 216, 218, 218, 333, 333, 344, 344, 370, 370, 392, 392, 399, 399, 411, 411]}, "dispersion_cm-1": {"(ζ, 0, 0)": {"ζ = 0": [0, 0, 0, 100, 106, 108, 128, 133, 136, 145, 146, 148, 163, 164, 172, 177, 187, 188, 189, 201, 203, 211, 215, 220, 322, 343, 347, 350, 358, 364, 366, 370, 370, 380, 408, 419], "ζ = 1/4*": [41, 45, 74, 98, 105, 114, 118, 131, 132, 135, 140, 156, 156, 162, 172, 184, 185, 185, 190, 191, 208, 215, 217, 220, 326, 343, 344, 345, 358, 362, 371, 372, 372, 392, 400, 419], "ζ = 1/2": [75, 75, 86, 86, 117, 117, 118, 118, 134, 134, 139, 139, 159, 159, 176, 176, 182, 182, 190, 190, 215, 215, 219, 219, 335, 335, 343, 343, 359, 359, 374, 374, 384, 384, 410, 410]}, "(0, ζ, 0)": {"ζ = 0": [0, 0, 0, 100, 106, 108, 128, 133, 136, 145, 146, 148, 163, 164, 172, 177, 187, 188, 189, 201, 203, 211, 215, 220, 322, 343, 347, 350, 358, 364, 366, 370, 370, 380, 408, 419], "ζ = 1/4*": [69, 75, 103, 105, 107, 124, 126, 132, 134, 135, 141, 146, 164, 171, 172, 174, 190, 192, 198, 199, 201, 206, 211, 222, 327, 340, 343, 344, 368, 375, 378, 380, 388, 392, 400, 408], "ζ = 1/2": [102, 102, 111, 111, 122, 122, 123, 123, 128, 128, 139, 139, 157, 157, 169, 169, 196, 196, 204, 204, 216, 216, 218, 218, 333, 333, 344, 344, 370, 370, 392, 392, 399, 399, 411, 411]}, "(0, 0, ζ)": {"ζ = 0": [0, 0, 0, 100, 106, 108, 128, 133, 136, 145, 146, 148, 163, 164, 172, 177, 187, 188, 189, 201, 203, 211, 215, 220, 322, 343, 347, 350, 358, 364, 366, 370, 370, 380, 408, 419], "ζ = 1/4*": [35, 38, 62, 91, 94, 117, 126, 135, 136, 144, 146, 151, 155, 168, 173, 175, 182, 185, 188, 195, 202, 212, 217, 222, 328, 342, 347, 350, 361, 367, 368, 369, 371, 378, 408, 416], "ζ = 1/2": [66, 66, 71, 71, 111, 111, 129, 129, 141, 141, 142, 142, 165, 165, 176, 176, 176, 176, 188, 188, 207, 207, 222, 222, 338, 338, 349, 349, 366, 366, 371, 371, 374, 374, 411, 411]}}, "density_of_states": {"bin_width_cm-1": 25, "percent_of_modes": [0, 0, 2, 6, 10, 15, 9, 10, 14, 0, 0, 0, 0, 11, 5, 11, 6]}, "mean_frequency_cm-1": 227, "mean_frequency_by_element_cm-1": {"Ta": 136, "Ni": 195, "P": 348}, "debye_temperature_of_the_mean_frequency_K": 435, "widest_gap_cm-1": 97, "branch_groups": [{"branches": 24, "range_cm-1": [0, 225], "kinetic_energy_percent": {"Ta": 49, "Ni": 46}}, {"branches": 4, "range_cm-1": [322, 350], "kinetic_energy_percent": {"P": 83, "Ni": 14}}, {"branches": 8, "range_cm-1": [358, 419], "kinetic_energy_percent": {"P": 91}}], "zero_point_energy_meV_per_atom": 42.2, "vibrational_free_energy_meV_per_atom": {"50 K": 42, "100 K": 40, "200 K": 26, "298 K": 2, "600 K": -112, "1000 K": -321}, "vibrational_entropy_J_per_K_mol_atoms": {"50 K": 1.8, "100 K": 7.6, "200 K": 18.9, "298 K": 27.3, "600 K": 43.6, "1000 K": 56.1}, "isochoric_heat_capacity_J_per_K_mol_atoms": {"50 K": 4.7, "100 K": 12.3, "200 K": 19.7, "298 K": 22.2, "600 K": 24.2, "1000 K": 24.7}, "isochoric_specific_heat_at_298_K_J_per_g_K": 0.246, "mean_on_site_force_constant_N_per_m": {"Ta": 226, "Ni": 145, "P": 232}, "rms_displacement_along_one_axis_at_298_K_Å": {"Ta": 0.056, "Ni": 0.07, "P": 0.061}, "rms_displacement_along_one_axis_at_0_K_Å": {"Ta": 0.028, "Ni": 0.041, "P": 0.042}, "rms_displacement_by_axis_at_298_K_Å": {"Ta": {"a": 0.055, "b": 0.059, "c": 0.055}, "Ni": {"a": 0.07, "b": 0.069, "c": 0.071}, "P": {"a": 0.059, "b": 0.057, "c": 0.065}}}, "ground_state": {"method": "r²SCAN", "program": "dft", "energy_above_hull_meV_per_atom": 0, "magnetic_order": "none"}, "notes_on_the_results": {"notes": ["The zone's boundary is listed only where a wave doubles the cell. The softest mode there has 67% of its kinetic energy on Ta and 24% on Ni, and moves the atoms mostly along a.", "It's calculated as a metal, without LO–TO splitting, so if the real crystal has a gap, the top of each band of modes may be too low."]}, "run_times": {"this_property": ["r²SCAN single point, 69 runs: from 14 s (12 atoms, 720 k-points) to 4.0 min (48 atoms, 180 k-points) on 16 vCPUs, summing to 1.8 h.", "phonopy, phonon spectrum and thermal properties from given force constants (12 atoms): 2 s on 4 vCPUs (AMD EPYC).", "phonopy, phonon density of states from given force constants (12 atoms): 2 s on 4 vCPUs (AMD EPYC).", "phonopy, phonon dispersion from given force constants (12 atoms): 2 s on 4 vCPUs (AMD EPYC).", "Together these used 29 vCPU-hours."]}}